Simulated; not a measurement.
{"formula": "Ga2VMoO6", "space_group": "C2/c", "property": "band gap", "method": {"name": "HSE06, without phonons or spin–orbit coupling", "program": "dft", "known_error": "In our tests on 44 magnetic insulators of 3d metals, HSE06 missed the measured gap, mostly an edge of absorption, by 0.7 eV on average, and was usually too wide."}, "notes": ["Whether the gap is direct is judged in the zone of the magnetic cell, which is twice as large as the crystal's primitive cell and folds its bands.", "An atomic sphere holds only a third to three quarters of a 4d or 5d ion's spin.", "The remaining notes are on the crystal's structure and ground state.", "The gap in r²SCAN+U may be too narrow, but a U on Mo or W can also open a gap in a crystal that is really a metal.", "r²SCAN+U can choose the wrong magnetic order, or give one to a crystal that really has none."], "caution": "Some of these results are doubtful; see the notes after them.", "structure": {"cell": {"a": 10.838, "b": 8.887, "c": 5.553, "beta": 112.55}, "sites": [["Ga", "8f", 0.2086, 0.0864, 0.1925], ["V", "4e", 0, 0.4018, 0.25], ["Mo", "4e", 0, 0.7623, 0.25], ["O", "8f", 0.1074, 0.2574, 0.1627], ["O", "8f", 0.1066, 0.4184, 0.6642], ["O", "8f", 0.1497, 0.0679, 0.8332]], "relaxed_in": "r²SCAN+U (U = 1 eV on V and 2.7 eV on Mo)", "starting_structure": "a calculated one from the Alexandria database"}, "values": {"band_gap_eV": 2.23, "gap_type": "indirect", "least_direct_gap_eV": 2.31, "sizes_of_the_largest_moments_within_atomic_spheres_μB": {"Mo": 1.75, "V": 1.51}}, "ground_state": {"method": "r²SCAN+U", "program": "dft", "energy_above_hull_meV_per_atom": 92, "band_gap_eV": 1.78, "magnetic_order": "antiferromagnetic", "kind_of_order_is_decided_in_this_method": false}, "notes_on_the_results": {"notes": ["HSE06 can hold up moments and open a false gap in a compound of a 4d or 5d metal that is really a metal, as many ruthenates and molybdates are.", "The remaining notes are on the crystal's structure and ground state.", "In its magnetic order, a distortion strains the crystal by up to 0.4% and shifts atoms by up to 0.03 Å, which is averaged out in the structure that is given."]}, "run_times": {"this_property": ["HSE06 single point with band energies, 2 runs (40 atoms, 18 k-points, bands at 7 k-points, spin-polarised): 98 s each on 32 vCPUs (AMD EPYC).", "PBEsol+U single point, 2 runs (40 atoms, 6 k-points, spin-polarised): 15 to 19 s each on 4 vCPUs (AMD EPYC).", "PBEsol+U search for the lowest filling of the orbitals (40 atoms, 6 k-points, spin-polarised, light settings): 3.0 min on 4 vCPUs (AMD EPYC).", "Together these used 2.0 vCPU-hours."]}}